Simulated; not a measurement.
{"formula": "Mn2ZnGa2", "space_group": "C2/m", "property": "Bader charges", "method": {"name": "r²SCAN, with Bader's analysis of the density", "program": "our DFT code", "known_error": "In our tests on over 100 crystals, our DFT code's and VASP's mean charges of an element differed by 0.01 e in the median, and by about 0.3 e at most, in perchlorates, where our DFT code's match a calculation with all the electrons."}, "notes": ["A Bader charge is not an oxidation state: in a salt it's usually smaller, and in an alloy it also counts how the atoms share the space.", "Our own script averages the atoms' charges, and gives any maximum of the density on a bond between two like atoms of a non-metal or metalloid to those atoms.", "Electrons between the atoms, as in an electride, count as an atom's unless the density has a maximum there.", "The remaining notes are on the crystal's structure and ground state.", "r²SCAN can give a metal moments that are too large, or that the real one lacks, and can choose the wrong order.", "r²SCAN's large moments on Mn made several metals' volumes over 5% too large in our tests."], "structure": {"cell": {"a": 4.056, "b": 3.915, "c": 9.83, "beta": 91.05}, "sites": [["Mn", "4i", 0.2465, 0, 0.4093], ["Zn", "2a", 0, 0, 0], ["Ga", "4i", 0.2783, 0, 0.7774]], "relaxed_in": "r²SCAN", "starting_structure": "a calculated one from the Alexandria database"}, "values": {"mean_charges_e": {"Mn": 0.22, "Zn": 0.06, "Ga": -0.25}, "mean_basin_volumes_Å3": {"Mn": 13.5, "Zn": 16.3, "Ga": 17.4}}, "ground_state": {"method": "r²SCAN", "program": "our DFT code", "energy_above_hull_meV_per_atom": 145, "magnetic_order": "antiferromagnetic"}, "run_times": {"this_property": ["Our DFT code, r²SCAN single point with Bader charges (10 atoms, 648 k-points, spin-polarised): 46 s on 16 vCPUs (AMD EPYC)."]}}